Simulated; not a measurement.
{"formula": "K2CuMnSe4", "space_group": "Fddd", "property": "Bader charges", "method": {"name": "r²SCAN+rVV10, with Bader's analysis of the density", "program": "our DFT code", "known_error": "In our tests on over 100 crystals, our DFT code's and VASP's mean charges of an element differed by 0.01 e in the median, and by about 0.3 e at most, in perchlorates, where our DFT code's match a calculation with all the electrons."}, "notes": ["A Bader charge is not an oxidation state: in a salt it's usually smaller, and in an alloy it also counts how the atoms share the space.", "Our own script averages the atoms' charges, and gives any maximum of the density on a bond between two like atoms of a non-metal or metalloid to those atoms.", "Electrons between the atoms, as in an electride, count as an atom's unless the density has a maximum there.", "The remaining notes are on the crystal's structure and ground state.", "r²SCAN+rVV10 can give a metal moments that are too large, or that the real one lacks, and can choose the wrong order."], "caution": "The crystal's structure or ground state is in some doubt; see the notes after the results.", "structure": {"origin_choice": 2, "cell": {"a": 5.722, "b": 12.934, "c": 22.575}, "sites": [["K", "16g", 0.125, 0.125, 0.4425], ["Cu", "8a", 0.125, 0.125, 0.125], ["Mn", "8b", 0.125, 0.125, 0.625], ["Se", "32h", 0.1088, 0.2743, 0.9331]], "relaxed_in": "r²SCAN+rVV10", "starting_structure": "a calculated one from the Alexandria database"}, "values": {"mean_charges_e": {"K": 0.82, "Cu": 0.43, "Mn": 0.97, "Se": -0.76}, "mean_basin_volumes_Å3": {"K": 21.3, "Cu": 14.4, "Mn": 11.7, "Se": 35.0}}, "ground_state": {"method": "r²SCAN+rVV10", "program": "our DFT code", "energy_above_hull_meV_per_atom": 62, "magnetic_order": "ferromagnetic", "kind_of_order_is_decided_in_this_method": false}, "notes_on_the_results": {"notes": ["The remaining notes are on the crystal's structure and ground state.", "The magnetic order is undecided, since the lowest states are too close to rank with confidence.", "The ground state's bands, in r²SCAN+rVV10, touch or overlap only slightly, and that functional can close a real gap."]}, "run_times": {"this_property": ["Our DFT code, r²SCAN+rVV10 single point with Bader charges (16 atoms, 240 k-points, spin-polarised): 57 s on 16 vCPUs (AMD EPYC)."]}}